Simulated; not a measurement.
{"formula": "EuIr4B4", "space_group": "P4_2/n", "property": "electric field gradients and quadrupole couplings", "method": {"name": "r²SCAN", "program": "dft", "known_error": "These runs use the DFT code's usual PAW data, as the ground state did."}, "notes": ["The gradients are for atoms at rest. Vzz is the tensor's principal value of largest size. A coupling is the size of eQVzz/h, for the isotope's tabulated quadrupole moment Q (Stone, IAEA, INDC(NDS)-0833, 2021).", "Spin–orbit coupling is left out, which can move the gradients at and beside Eu and Ir. In our tests it moved some heavy elements' by next to nothing, and Bi's in Bi₂Se₃ by over half.", "We haven't compared a gradient at Eu with measurement, so the known error doesn't cover it.", "The gradients are those of the magnetic state, whose order, uneven filling of the orbitals or slight distortion can give a site a gradient or an asymmetry that the structure's symmetry forbids. Where it makes a site's atoms differ, the largest is given. An NQR line leaves out the hyperfine field of that order, which would split it.", "The remaining notes are on the crystal's structure and ground state.", "r²SCAN puts Eu's filled 4f levels too high, which narrows the gap of a compound of divalent Eu or closes it, and its volume can be 5% too small. It also binds trivalent Eu too weakly, by about 0.6 eV for each Eu atom beyond its usual error, in our test against measurement.", "r²SCAN can choose the wrong magnetic order in a metal."], "caution": "Some of these results are doubtful; see the notes after them.", "structure": {"origin_choice": 2, "cell": {"a": 7.662, "c": 3.953}, "sites": [["Eu", "2a", 0.25, 0.25, 0.25], ["Ir", "8g", 0.0933, 0.6397, 0.1432], ["B", "8g", 0.0281, 0.9073, 0.143]], "relaxed_in": "r²SCAN", "starting_structure": "a measured one from the Crystallography Open Database"}, "values": {"sites": {"Eu": {"Vzz_1e21_V_per_m2": 11.8, "asymmetry": 0.01, "isotope": "151Eu", "quadrupole_coupling_size_MHz": 258, "highest_NQR_line_MHz": 77.5}, "Ir": {"Vzz_1e21_V_per_m2": -11.3, "asymmetry": 0.82, "Vzz_axis": "towards a neighbouring B", "isotope": "191Ir", "quadrupole_coupling_size_MHz": 223, "highest_NQR_line_MHz": 123}, "B": {"Vzz_1e21_V_per_m2": 1.31, "asymmetry": 0.72, "isotope": "11B", "quadrupole_coupling_size_MHz": 1.28, "highest_NQR_line_MHz": 0.695}}}, "ground_state": {"method": "r²SCAN", "program": "dft", "energy_above_hull_meV_per_atom": 0, "magnetic_order": "antiferromagnetic", "kind_of_order_is_decided_in_this_method": false}, "notes_on_the_results": {"notes": ["By Löwdin's projections in the DFT code, Ir's d orbitals hold 7.82 electrons, and dxy + dx²−y² − (dxz + dyz)/2 − dz² is +0.14, with z along the axis of Vzz. These counts move charge from anions to cations, so they compare only between sites with like neighbours, and to about 0.03 electron. A positive imbalance makes Vzz more positive, but uneven p orbitals, which aren't counted, often outweigh it.", "The gradient at Ir is less sure than the known error says.", "At Eu and B, a coarser mesh of k-points may change the gradient by up to a quarter, or by 0.04 × 10²¹ V/m² where it is small.", "Where the asymmetry is near 1, Vzz's sign and axis say little.", "The remaining notes are on the crystal's structure and ground state.", "The magnetic order is undecided, since the lowest states are too close to rank with confidence."]}, "run_times": {"this_property": ["r²SCAN single point with electric field gradients (36 atoms, 224 k-points, spin-polarised): 93 s on 16 vCPUs (Intel Xeon).", "r²SCAN single point with electric field gradients on a coarser k-mesh as a check (36 atoms, 108 k-points, spin-polarised): 1.9 min on 16 vCPUs (Intel Xeon).", "r²SCAN single point (36 atoms, 224 k-points, spin-polarised): 2.3 min on 16 vCPUs (AMD EPYC).", "Together these used 93 vCPU-minutes."]}}